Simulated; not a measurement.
{"formula": "Sr11P10", "space_group": "I4/mmm", "property": "band gap", "method": {"name": "HSE06, without phonons or spin–orbit coupling", "program": "dft", "known_error": "In our tests HSE06 closed several narrow gaps, of up to 0.3 eV, and an optical one of 0.75 eV. A zero can also be false where the real crystal has a lower symmetry."}, "caution": "The crystal's structure or ground state is in some doubt; see the notes after the results.", "values": {"band_gap_eV": 0.0}, "structure": {"cell": {"a": 11.422, "c": 16.97}, "sites": [["Sr", "4e", 0, 0, 0.3385], ["Sr", "8h", 0.1671, 0.1671, 0], ["Sr", "16n", 0, 0.2536, 0.1882], ["Sr", "16n", 0, 0.3277, 0.3954], ["P", "4d", 0, 0.5, 0.25], ["P", "4e", 0, 0, 0.1233], ["P", "8h", 0.3983, 0.3983, 0], ["P", "8i", 0.3545, 0, 0], ["P", "16m", 0.2147, 0.2147, 0.3086]], "relaxed_in": "r²SCAN+rVV10", "starting_structure": "a guess, made by putting other elements into another crystal's structure, and relaxing or resizing it with learned potentials"}, "ground_state": {"method": "r²SCAN+rVV10", "program": "dft", "energy_above_hull_meV_per_atom": 67, "band_gap_eV": 0.0, "magnetic_order": "ferrimagnetic", "kind_of_order_is_decided_in_this_method": false}, "notes_on_the_results": {"notes": ["It isn't counted as a half-metal in HSE06: the minority spin has a gap of 0.10 eV, but the Fermi level lies at or beyond its lower edge.", "The remaining notes are on the crystal's structure and ground state.", "The magnetic order is undecided, since the lowest states are too close to rank with confidence. DFT often gives a metal weak moments that the real one lacks, so this one's may not be real.", "The ground state's Fermi level lies about 0.6 eV below a gap of about 0.6 eV, with 4 holes between them for every 42 atoms."]}, "run_times": {"this_property": ["HSE06 single point with band energies (42 atoms, 2×2×2 k-mesh, bands at 5 k-points, spin-polarised): 2.8 min on 32 vCPUs (Intel Xeon)."]}}